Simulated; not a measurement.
{"formula": "BaAuGa", "space_group": "P6_3/mmc", "property": "magnetic ground state among collinear orders", "method": {"name": "r²SCAN", "program": "dft", "known_error": "On metals with no moment on V to Ni or in an f shell in our tests, it told rightly whether a magnet has a net moment or is an antiferromagnet in 4 of 7, gave moments to 7 of 18 that have no magnetic order, and made weak magnets' moments several times too large. Its competing phases and elements may have used any of our builds. Put on one zero, their energies agreed within 0.13 meV per atom in nine of ten, but about one magnetic run in fifty ended in another state."}, "notes": ["The moments are spins alone, and a site's is that within a sphere whose radius is about 0.4 of its atom's shortest bond.", "The values leave out spin–orbit coupling."], "caution": "Some of these results are doubtful; see the notes after them.", "structure": {"cell": {"a": 4.55, "c": 9.546}, "sites": [["Ba", "2a", 0, 0, 0], ["Au", "2c", "1/3", "2/3", 0.25], ["Ga", "2d", "1/3", "2/3", 0.75]], "relaxed_in": "r²SCAN", "starting_structure": "a calculated one from the Alexandria database"}, "values": {"magnetic_order": "antiferromagnetic", "kind_of_order_is_decided_in_this_method": true, "net_moment_μB_per_formula_unit": 0.0, "site_moments_μB": {"Ga": [0.11, -0.11]}, "list_of_orders": [{"order": "the ground state's order", "energy_meV_per_magnetic_atom": -17.8}, {"order": "parallel spins", "energy_meV_per_magnetic_atom": 0}, {"order": "no moments", "energy_meV_per_magnetic_atom": 9.7}]}, "ground_state": {"method": "r²SCAN", "program": "dft", "energy_above_hull_meV_per_atom": 74}, "notes_on_the_results": {"notes": ["By their coarse meshes of k-points, the list's energies can be several meV off.", "The crystal lies 74 meV per atom above another structure of this formula, one from OQMD in space group P2_13.", "Spins are opposed in 2/3 of the Ga–Ga pairs at 4.55 Å and in 1/3 at 5.45 Å. The spins form (100) layers 1.3 to 2.6 Å apart, two up and two down. Only some starts reach its moments, and DFT often gives such a metal moments that the real one lacks, so this one's may not be real.", "This is the lowest state found from six collinear starts. The list's distances and energies, per Ga, are from rougher runs with fewer k-points, on the structure relaxed from parallel spins. With the two compared states relaxed and with the full k-points, this state lies 19.9 meV per Ga below parallel spins.", "In its magnetic order, a distortion strains the crystal by up to 0.7%, which is averaged out in the structure that is given."]}}